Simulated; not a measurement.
{"formula": "C11H7ClN4O", "space_group": "P-1", "property": "band gap under pressure", "method": {"name": "r²SCAN+rVV10, from cells of slightly less and more volume with the shape and atoms relaxed, at 0 K", "program": "dft", "known_error": "In our tests of r²SCAN on nine mostly stiff crystals without moments, the gap's dE/d ln V was on average 1.0 eV from the measured one and its dE/dP 7 meV per GPa, though a soft crystal's error per GPa can be many times that."}, "notes": ["Its molecules, chains or layers are only weakly bound to one another, so the modulus, and any slope per GPa, is rough.", "The remaining notes are on the crystal's structure and ground state.", "In a crystal of molecules, the gap in r²SCAN+rVV10 was typically 35 to 45% narrower than by G₀W₀ in our tests."], "values": {"gap_slope_with_pressure_meV_per_GPa": -98.2, "gap_slope_with_log_volume_eV": 1.31, "least_direct_gap_slope_with_log_volume_eV": 1.56, "hydrostatic_bulk_modulus_GPa": 13.4}, "structure": {"cell": {"a": 5.836, "b": 8.808, "c": 10.063, "alpha": 82.16, "beta": 82.34, "gamma": 81.74}, "sites": [["C", "2i", 0.0061, 0.2699, 0.0671], ["C", "2i", 0.0007, 0.842, 0.3719], ["C", "2i", 0.0682, 0.7266, 0.7938], ["C", "2i", 0.1171, 0.8172, 0.0053], ["C", "2i", 0.1352, 0.2699, 0.79], ["C", "2i", 0.1361, 0.8813, 0.2377], ["C", "2i", 0.1912, 0.3439, 0.0038], ["C", "2i", 0.2615, 0.3457, 0.865], ["C", "2i", 0.2925, 0.3483, 0.552], ["C", "2i", 0.3145, 0.9642, 0.2124], ["C", "2i", 0.4604, 0.4151, 0.8074], ["H", "2i", 0.1007, 0.0547, 0.5901], ["H", "2i", 0.1087, 0.7847, 0.4494], ["H", "2i", 0.2108, 0.3568, 0.4596], ["H", "2i", 0.2849, 0.4019, 0.0636], ["H", "2i", 0.2947, 0.4641, 0.5779], ["H", "2i", 0.4103, 0.9936, 0.1158], ["H", "2i", 0.4703, 0.2902, 0.5341], ["O", "2i", 0.2762, 0.8913, 0.9559], ["N", "2i", 0.0385, 0.8123, 0.1436], ["N", "2i", 0.1327, 0.7214, 0.6804], ["N", "2i", 0.1539, 0.2617, 0.6586], ["N", "2i", 0.3714, 0.5295, 0.2335], ["Cl", "2i", 0.4056, 0.0362, 0.3446]], "relaxed_in": "r²SCAN+rVV10", "starting_structure": "a measured one from the Crystallography Open Database"}, "ground_state": {"method": "r²SCAN+rVV10", "program": "dft", "energy_above_hull_meV_per_atom": 342, "band_gap_eV": 2.55, "magnetic_order": "none"}, "notes_on_the_results": {"notes": ["With 2% less and more volume (steps of 0.02 in ln V), and the shape and atoms relaxed, the pressure changes by +0.29 and −0.24 GPa, which is a bulk modulus of 13.4 GPa. Each 1% of volume changes a by 0.33%, b by 0.63% and c by 0.02%, and the angles too.", "The r²SCAN+rVV10 gap changes by −28 meV when squeezed and by +24 meV when stretched, so dE/d ln V is 1.31 eV and dE/dP is −98.2 meV per GPa.", "The least direct gap changes by −35 meV when squeezed and by +27 meV when stretched, so its dE/d ln V is 1.56 eV and its dE/dP is −116.7 meV per GPa."]}, "run_times": {"this_property": ["r²SCAN+rVV10 relaxation in a fixed cell, 11 runs (48 atoms, 84 k-points): from 25 s (1 step) to 2.6 min (9 steps) on 16 vCPUs (Intel Xeon), summing to 17 min.", "r²SCAN+rVV10 single point with band energies, 3 runs (48 atoms, 24 k-points, bands at 83 k-points): 23 to 44 s each on 16 vCPUs (Intel Xeon), summing to 92 s.", "Together these used 4.8 vCPU-hours."]}}